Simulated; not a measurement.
{"formula": "CaYPd5Si2", "space_group": "P4/mmm", "property": "optical response and colour of a metal", "method": {"name": "r²SCAN", "program": "dft", "known_error": "In our tests on 21 metals, its reflectance near 633 nm missed the measured one by 4 percentage points in the median, but by 19 to 28 in copper, TiN and AuAl₂, and in an earlier test by 38 in VN."}, "notes": ["The spectrum is that of independent particles, without local fields or spin–orbit coupling. The free electrons' damping isn't calculated, but taken as 0.1 eV. The transitions between bands are smeared by 0.1 eV, and their lifetimes, which would smooth peaks and dips, are left out.", "A reflectance is a flat surface's at normal incidence, and the colour is that of its mirror reflection in daylight. They and ε are means over polarisations. The film is free-standing and has that mean ε, and the sunlight is AM1.5G. The sphere is far smaller than the wavelength, and a value for a range is a mean over photon energy.", "The lowest plasmon is taken as the first energy at which ε₁ rises through zero with an ε₂ under 2, or under 5 if that zero is sharp. The strongest peak of energy loss can lie far higher. Over 8 eV ε₁ often grazes zero, so the plasmon can be many eV wide, and another zero could have counted. Its energy hasn't been tested against measurement."], "values": {"unscreened_plasma_energy_of_free_electrons_eV": 4.21, "least_unscreened_plasma_energy_over_polarisations_eV": 4.14, "polarisation_of_plasmon_and_onset": "none, as they are those of the mean ε", "lowest_plasmon_eV": 11.68, "interband_onset_eV": null, "reflectance_percent": {"450 nm": 48, "550 nm": 60, "633 nm": 66, "650 nm": 66}, "permittivity_at_633_nm": {"ε1": -11, "ε2": 18}, "interband_ε2": {"0.5 eV": 64, "0.75 eV": 43, "1 eV": 31, "1.25 eV": 29, "1.5 eV": 25, "2 eV": 16, "3 eV": 8.7, "5 eV": 5.8}, "plasmonic_quality_−ε1/ε2_at_633_nm": 0.6, "colour_CIELAB": {"L*": 82, "a*": 1, "b*": 12, "C*": 12}, "sunlight_absorbed_by_an_opaque_piece_percent": 38, "daylight_through_a_10_nm_film_percent": 32, "width_of_hyperbolic_range_eV": 0.0, "absorption_of_a_small_sphere_in_water_um2_per_um3": {"400 to 700 nm": 23, "700 to 1350 nm": 5.0}, "mean_interband_ε2_from_800_to_2500_nm": 36}, "structure": {"cell": {"a": 4.166, "c": 8.861}, "sites": [["Ca", "1a", 0, 0, 0], ["Y", "1b", 0, 0, 0.5], ["Pd", "1c", 0.5, 0.5, 0], ["Pd", "4i", 0, 0.5, 0.2348], ["Si", "2h", 0.5, 0.5, 0.366]], "relaxed_in": "r²SCAN", "starting_structure": "a calculated one from the Alexandria database"}, "ground_state": {"method": "r²SCAN", "program": "dft", "energy_above_hull_meV_per_atom": 43, "magnetic_order": "none"}, "notes_on_the_results": {"notes": ["The free electrons' plasma energy is 4.21 eV (4.2 across c and 4.1 along c). The mean ε₁ first rises through zero at 4.36 eV, but with an ε₂ of 5.8 that is too damped to count as a plasmon. The lowest zero that is sharp, or has little loss, is the plasmon at 11.68 eV.", "The mean ε₂ of the transitions between bands is already over 1 at 0.3 eV, the lowest energy that is looked at, so no onset is given. A clear window, in which it stays under 1 just above the plasmon, is looked for only where the plasmon lies under 5 eV.", "The absorption of a small sphere of it in water has no strong, clear peak between 0.5 and 5 eV, but rises to 68 μm² per μm³ by 5 eV. The sphere's plasmon needs ε₁ near −3.5 and a small ε₂.", "From 6.76 eV to 8 eV, the highest that is looked at, ε₁ is negative for one polarisation and positive for another, and that is the widest of several such stretches. But to count as hyperbolic it has to be larger in size than ε₂ in both, and no such range is 0.05 eV wide. Within that stretch it comes nearest at 7.56 eV, where ε is 0.62 + 4.0i across c and −1.4 + 4.2i along c."]}, "run_times": {"this_property": ["r²SCAN single point with independent-particle optics (9 atoms, 384 k-points, 192-point k-mesh for the optics, 142 bands, k·p interpolation between the k-points): 78 s on 4 vCPUs (AMD EPYC)."]}}